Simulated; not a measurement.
{"formula": "Na2ZnSi2O6", "space_group": "Fdd2", "property": "orbital make-up of the electronic states", "method": {"name": "r²SCAN, with Löwdin's projections of the states", "program": "our DFT code", "known_error": "In our tests on 61 crystals, our DFT code and VASP agreed within 0.05 eV on a centre and 1 point on a share nine times in ten, but another choice of orbitals often changes a share by 10 to 60% of itself, and typically moves a centre by 0.1 eV, or by 0.3 for an early metal's d and 0.7 for a metal's p."}, "notes": ["Our DFT code projects the states on free atoms' orbitals, made orthogonal by Löwdin's method, and our own script averages over energy, so counts and shares are approximate.", "A shell's centre is the mean energy of the middle 80% of its filled states, over all its element's atoms, and its marks are the means around their 10% and 90% points. Its count includes its share of the bonds, so a formally empty shell has one too.", "What a shell has below the lowest energy that is counted, as in the 2s bands of N, O and F, is left out, so its count can be short.", "In our tests against measurement (in arXiv:1505.05245 and arXiv:2007.11150), r²SCAN put the d states of Zn and Cd 1.6 to 3.2 eV too high.", "Energies are from the valence-band top, and states are counted down to −12 eV, or −17 for Zn 3d. A shell may have gaps between its marks, so its centre is a mean and needn't be a level. Weight in a distant band can pull a mark far out, and the centre too.", "The shares of the highest filled and the lowest empty state are means over any states that are degenerate with them. Those within 0.3 eV can differ, since a flatter band nearby can outweigh that state.", "The remaining notes are on the crystal's structure and ground state.", "The gap in r²SCAN is typically 20 to 30% too narrow, by our tests."], "caution": "Some of these results are doubtful; see the notes after them.", "values": {"filled_shells": {"Zn 3d": {"electrons_per_atom": 9.9, "centre_eV": -3.59, "lower_mark_eV": -4.8, "upper_mark_eV": -1.1}, "Si 3p": {"electrons_per_atom": 0.9, "centre_eV": -4.14, "lower_mark_eV": -6.7, "upper_mark_eV": -1.4}, "O 2p": {"electrons_per_atom": 5.2, "centre_eV": -2.42, "lower_mark_eV": -5.7, "upper_mark_eV": -0.3}}, "shares_within_0.3_eV_of_the_valence_band_top_percent": {"O 2p": 83, "Zn 3d": 13, "Si 3p": 1, "the rest": 2}, "shares_within_0.3_eV_of_the_conduction_band_bottom_percent": {"O 2p": 4, "Si 3p": 1, "the rest": 95}, "shares_of_the_highest_filled_state_percent": {"O 2p": 81, "Zn 3d": 16, "Si 3p": 1, "the rest": 2}, "shares_of_the_lowest_empty_state_percent": {"O 2p": 2, "Si 3p": 1, "the rest": 98}}, "structure": {"cell": {"a": 7.11, "b": 21.394, "c": 7.393}, "sites": [["Na", "16b", 0.0178, 0.1726, 0], ["Zn", "8a", 0, 0, 0.0242], ["Si", "16b", 0.0357, 0.1668, 0.548], ["O", "16b", 0.0275, 0.2677, 0.1326], ["O", "16b", 0.0473, 0.4216, 0.6524], ["O", "16b", 0.0963, 0.1184, 0.7143]], "relaxed_in": "r²SCAN", "starting_structure": "a measured one from the Crystallography Open Database"}, "ground_state": {"method": "r²SCAN", "program": "our DFT code", "energy_above_hull_meV_per_atom": 0, "magnetic_order": "none"}, "notes_on_the_results": {"notes": ["The rest of the states lies in shells that aren't named, such as most elements' outer s, or in no orbital, as between the atoms. At the conduction-band bottom it is so large that the named shells are a poor description. Most metals' empty p shells aren't projected on, so their neighbours' counts and shares take in part of that weight."]}, "run_times": {"this_property": ["Our DFT code, r²SCAN single point with density of states (22 atoms, 5×5×5 k-mesh, 11×11×11 k-mesh for the density of states): 63 s on 16 vCPUs (AMD EPYC)."]}}